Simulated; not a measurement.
{"formula": "Y3AuO6", "space_group": "P-1", "property": "band gap under pressure", "method": {"name": "r²SCAN, from cells of slightly less and more volume with the shape and atoms relaxed, at 0 K", "program": "dft", "known_error": "In our tests of r²SCAN on nine mostly stiff crystals without moments, the gap's dE/d ln V was on average 1.0 eV from the measured one and its dE/dP 7 meV per GPa, though a soft crystal's error per GPa can be many times that."}, "notes": ["The slopes leave out spin–orbit coupling, which can change them.", "The remaining notes are on the crystal's structure and ground state.", "In our tests on compounds of Rh, Ir, Pd, Pt or Au with oxygen or a halogen, the gap in r²SCAN was typically 30 to 50% narrower than HSE06's, which may itself be too wide."], "structure": {"cell": {"a": 3.579, "b": 5.53, "c": 7.017, "alpha": 90.02, "beta": 102.73, "gamma": 91.22}, "sites": [["Y", "1a", 0, 0, 0], ["Y", "2i", 0.3888, 0.4694, 0.7357], ["Au", "1b", 0, 0, 0.5], ["O", "2i", 0.1274, 0.7985, 0.2879], ["O", "2i", 0.1641, 0.3135, 0.3931], ["O", "2i", 0.478, 0.7439, 0.9716]], "relaxed_in": "r²SCAN", "starting_structure": "a guess, made by putting other elements into another crystal's structure, and relaxing or resizing it with learned potentials"}, "values": {"gap_slope_with_pressure_meV_per_GPa": 20.8, "gap_slope_with_log_volume_eV": -3.11, "least_direct_gap_slope_with_log_volume_eV": -2.43, "hydrostatic_bulk_modulus_GPa": 150}, "ground_state": {"method": "r²SCAN", "program": "dft", "energy_above_hull_meV_per_atom": 0, "band_gap_eV": 2.33, "band_gap_with_spin_orbit_eV": 2.32, "magnetic_order": "none"}, "notes_on_the_results": {"notes": ["With 2% less and more volume (steps of 0.02 in ln V), and the shape and atoms relaxed, the pressure changes by +3.12 and −2.87 GPa, which is a bulk modulus of 150 GPa. Each 1% of volume changes a by 0.31%, b by 0.22% and c by 0.41%, and the angles too.", "The r²SCAN gap changes by +61 meV when squeezed and by −63 meV when stretched, so dE/d ln V is −3.11 eV and dE/dP is 20.8 meV per GPa.", "The least direct gap changes by +47 meV when squeezed and by −50 meV when stretched, so its dE/d ln V is −2.43 eV and its dE/dP is 16.3 meV per GPa."]}, "run_times": {"this_property": ["r²SCAN relaxation in a fixed cell, 9 runs (10 atoms, 330 k-points): from 10 s (1 step) to 22 s (4 steps) on 16 vCPUs (AMD EPYC), summing to 2.6 min.", "r²SCAN single point with band energies, 3 runs (10 atoms, 72 k-points): from 12 s to 17 s (both of those: bands at 70 k-points) on 4 vCPUs (AMD EPYC), summing to 43 s.", "Together these used 44 vCPU-minutes."]}}